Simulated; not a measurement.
{"reaction": "[Al(H₃SiO₄)(H₂O)₅]²⁺ + H₃SiO₄⁻ ⇌ [Al(H₃SiO₄)₂(H₂O)₄]⁺ + H₂O", "what": "Binding of H₃SiO₄⁻, to give Al(III) with 2 × silicate, at a net charge of +1", "ligand": {"name": "silicate", "as_a_neutral_molecule": "H₄SiO₄", "SMILES_without_its_movable_protons,_and_with_its_donors_numbered": "[O-:1][Si]([O-:2])([O-:3])[O-:4]"}, "about": "An equilibrium in water at 25 °C and infinite dilution, of the sort that decides what wet etches, cleans and polishes dissolve and keep in solution. A complex here has one central atom, and is given in its lowest form found, with whatever number of bound waters that has. Ions and ligands are crossed to fill series, so many of these species would really precipitate, polymerise or react further, or form too slowly to be seen, and none of that is considered.", "series": ["Binding of H₃SiO₄⁻, to give M(III) with 2 × silicate, at a net charge of +1", "Binding of L, with a charge of −1, to give Al(III) with 2 × L, at a net charge of +1", "Binding of H₃SiO₄⁻, to give Al(III) with n × silicate, at a net charge of +3 − n"], "method": {"solvent": "There are two models of the water, both inside a continuum. The fuller one gives each solute 12 explicit outer waters, beyond any that are bound to its centre. The other has no outer waters. The continuum has no hydrogen bonds, and hydrates small or highly charged ions too weakly, so without outer waters a reaction that neutralises charge is often too favourable by many powers of ten.", "structures": "The learned potential OrbMol-v2, with a cheap continuum and corrections from DFT, searched the number of bound waters, the donors, the protons' places, the shape and the conformation. The lowest forms were then relaxed in B3LYP-D4 by PySCF, in C-PCM water with SMD's radii, with def2-SVP on H to F, def2-TZVP on heavier atoms (less the main groups' f functions), and diffuse functions on N, chalcogens and halogens. They were ranked by their free energy in ωB97M-V, the main method, less 8 kJ/mol for each bound water, which is our estimate of its gain from outer waters. The lowest was given outer waters, as were any close second and any likely form with one or two more bound waters, which may last only among outer ones. The lowest of those was then taken, by that method and the potential's vibrations, or by DFT's own where those were in doubt. It's used in every method. The model with no outer waters uses the form from which that cluster was begun, which needn't be its own lowest. Except under its clusters, a species is described below as it is with no outer waters.", "outer_waters": "The learned potential searched about 250 arrangements of the outer waters on that form, and B3LYP-D4 relaxed the whole of the likeliest cluster in which the solute keeps its protons and ligands. Its vibrations are from one-sided differences of DFT's forces, less the potential's estimate of their anharmonic error. A solute X has the chemical potential of X(H₂O)₁₂, less that of (H₂O)₁₂ at a twelfth of the liquid's concentration. One minimum so stands for the liquid's many arrangements. Bound waters may come off as it relaxes, which leaves more than 12 outer ones, and those further ones are subtracted at water's own chemical potential. The solute's conformation isn't searched again among the waters, so it may keep an inner hydrogen bond that they would really open. A free ligand, or an ion with only water's ligands, usually has the mean of two or three independent searches. Any CCSD(T) value with outer waters is ωB97M-V's, plus what CCSD(T) changes in the reaction without them, in which each proton is for this counted as H₃O⁺ less H₂O. There is none if a species has another form among the waters.", "free_energies": "All methods share the terms for nuclear motion: a rigid rotor with B3LYP-D4's unscaled harmonic vibrations, from differences of its forces, with Grimme's free-rotor entropy for modes under about 100 cm⁻¹. Small imaginary wavenumbers, which waters' nearly free turns often give, count as real. The terms include the spin's multiplicity and the symmetry number, which for a complex and its clusters is that of its donors on the nearest ideal polyhedron, halved if it's chiral and its ligand isn't. A linear complex has the whole molecule's, if that is larger. Other forms, conformers and orbital degeneracy aren't counted. Solutes are at 1 mol/L, and water is the pure liquid.", "energies": "Final energies are single points by PySCF, in the def2-TZVPD basis with density fitting, in SMD's continuum of water at 25 °C, with SMD18's radii for Br and I and at least 2 Å for each metal. Elements past Kr have def2's scalar-relativistic core potentials, and there is no other relativity, no spin–orbit coupling and no counterpoise correction. The second continuum is C-PCM, with 1.2 times the van der Waals radii (1.32 Å for H, and at least 2.4 Å for metals) and no surface tensions. The values in a vacuum are on the same structures. There most ions with two or more negative charges don't bind their last electrons, which only the basis holds in. CCSD(T) is a composite estimate of its basis limit in a vacuum, with ωB97M-V's solvation energy added: Hartree–Fock in quadruple zeta, MP2's correlation extrapolated from triple and quadruple zeta (both by PySCF), and Psi4's DLPNO-CCSD(T) less its local MP2 in triple zeta, with its normal cut-offs, but for a tight one on pairs and looser ones on triples. The bases are jun-cc-pV(n+d)Z for H, B to F and Al to Cl, cc-pwCVnZ for the d block, and aug-cc-pwCVnZ less its highest diffuse shell for the heavier p block, with core potentials from Cu on. The d block's outer cores and the heavier p block's d shells are correlated, and other cores are frozen. On 14 small reactions of ours, the local approximation was 0.014 eV (0.6% of their mean size) from canonical CCSD(T) on average, and at most 0.04 eV (3%), and bound every complex a little too weakly.", "water": "With outer waters, a water molecule's chemical potential is the step from (H₂O)₁₂ to (H₂O)₁₃, by the means of about 16 searches of each. Without them, it's that of one molecule in the continuum, at 55.34 mol/L.", "properties": "Charges, spins and Wiberg's bond orders are of ωB97M-V's orbitals in SMD, in intrinsic atomic orbitals that are built on the free atoms' Hartree–Fock orbitals. The frontier levels are that calculation's too, where the lowest empty one is often a diffuse state, and the dipole is about the centre of mass.", "tests": "Of 464 species that were searched again with twice the starts, 13 came out over 14 kJ/mol lower with outer waters, which is 2.5 powers of ten in a constant, and 13 as much higher. The largest fall was 25 kJ/mol. Of 925 searches of outer waters on ions that had several, 1 ended over 25 kJ/mol above their middle one, or the lower of two. Such a stray is left out, but wouldn't be noticed in a complex with a ligand, which nearly always has only one. In 189 reactions with no outer waters, ωB97M-V/def2-QZVPPD was 2.9 kJ/mol from the main method on average (4.2% of their free energies' mean size). In 189 reactions with no outer waters, ωB97M-V by Psi4 was 0.9 kJ/mol from the main method on average (1.3% of their free energies' mean size).", "runs": "The runs below include those on rival forms, whose warnings needn't apply to the forms that are used."}, "results": [{"model": "with 12 outer waters", "equation": "[Al(H₃SiO₄)(H₂O)₅]²⁺ + H₃SiO₄⁻ ⇌ [Al(H₃SiO₄)₂(H₂O)₄]⁺ + H₂O", "known_error": "Against 553 binding constants that were measured, or follow from measured constants, ωB97M-V's values with 12 outer waters were 2.5 powers of ten off on average (50% of their mean size), with a mean error of +1.8. The other methods' average misses were: PBE0-D3(BJ) 3.3, r²SCAN-D4 2.9, CCSD(T) 2.5 (on 131). Between like-charged cases that differ only in the ion or the ligand, the 2741 changes were off by 67% of their measured mean size, and 92% of the 1754 of a power of ten or more had the right sign. Within one oxidation state, the 2708 changes were off by 67% of their measured mean size, and 92% of the 1736 of a power of ten or more had the right sign. The check of ωB97M-V, whose marks were 2 powers of ten, 50% and 85%, was missed. For the 270 with a ligand that we class, like this one, as binding by one donor, the mean error was +0.3, with a standard deviation of 1.9. For the 137 with this case's charges, the mean error was +1.3, with a standard deviation of 2.0. For the 10 with this ion, the mean error was +3.8, with a standard deviation of 4.7. For the 5 with this ligand, the mean error was −0.6, with a standard deviation of 1.7.", "scatter": "Independent searches of one solute's outer waters scatter by about 6 kJ/mol, which here is a standard deviation of about 1.5 in the value.", "log₁₀ K of binding": {"ωB97M-V": 4.5, "PBE0-D3(BJ)": 4.4, "r²SCAN-D4": 3.5, "CCSD(T)": 4.8}, "agreement": "The 4 methods agree in sign, and span 1.3, or 29% of ωB97M-V's value. They share the structures and the model of the water, whose errors aren't in that spread."}, {"model": "with no outer waters", "equation": "[Al(H₃SiO₄)(H₂O)₅]²⁺ + H₃SiO₄⁻ ⇌ [Al(H₃SiO₄)₂(H₂O)₄]⁺ + H₂O", "known_error": "Against 553 binding constants that were measured, or follow from measured constants, ωB97M-V's values with no outer waters were 9.3 powers of ten off on average (185% of their mean size), with a mean error of +9.3. The other methods' average misses were: PBE0-D3(BJ) 10.0, r²SCAN-D4 10.1, LC-ωPBE-D3(BJ) 10.4, CCSD(T) 9.1 (on 188). Between like-charged cases that differ only in the ion or the ligand, the 2741 changes were off by 121% of their measured mean size, and 93% of the 1754 of a power of ten or more had the right sign. Within one oxidation state, the 2708 changes were off by 120% of their measured mean size, and 93% of the 1736 of a power of ten or more had the right sign. The check of ωB97M-V, whose marks were 2 powers of ten, 50% and 85%, was missed. For the 270 with a ligand that we class, like this one, as binding by one donor, the mean error was +6.9, with a standard deviation of 5.1. For the 137 with this case's charges, the mean error was +7.7, with a standard deviation of 4.2. For the 10 with this ion, the mean error was +20.4, with a standard deviation of 11.9. For the 5 with this ligand, the mean error was +8.7, with a standard deviation of 4.0.", "log₁₀ K of binding": {"ωB97M-V": 16.9, "PBE0-D3(BJ)": 17.4, "r²SCAN-D4": 17.2, "LC-ωPBE-D3(BJ)": 17.3, "CCSD(T)": 17.2}, "agreement": "The 5 methods agree in sign, and span 0.5, or 3% of ωB97M-V's value. They share the structures and the model of the water, whose errors aren't in that spread.", "in_another_continuum": {"ωB97M-V in C-PCM": 25.7}}], "free_energy's_parts_kJ_per_mol": {"ωB97M-V energy in a vacuum": -1010.6, "ωB97M-V SMD solvation": 889.5, "B3LYP-D4 nuclear motion, with spin and symmetry": 24.8, "total with no outer waters": -96.3, "ωB97M-V change to the model with outer waters": 70.7, "total with 12 outer waters": -25.7}, "species": [{"species": "[Al(H₃SiO₄)(H₂O)₅]²⁺", "spin": "singlet", "coordination_number": 6, "shape": "octahedral", "opposite_each_other": ["H₂O and H₂O", "H₂O and H₂O", "H₂O and O of H₃SiO₄"], "bonds_to_the_centre": [{"donor": "O of H₃SiO₄", "B3LYP-D4_lengths_Å": [1.784], "ωB97M-V_bond_orders": [0.53]}, {"donor": "H₂O", "B3LYP-D4_lengths_Å": [1.928, 1.932, 1.943, 1.943, 1.95], "ωB97M-V_bond_orders": [0.36, 0.36, 0.36, 0.35, 0.36]}], "ωB97M-V_charges_e": {"Al": 1.53, "H₃SiO₄": -0.54, "H₂O, on average": 0.2}, "the_ligands'_movable_protons_are_on": {"O": 3}, "most_positive_proton": {"on": "O", "ωB97M-V_charge_e": 0.456, "B3LYP-D4_bond_length_Å": 0.972}, "ωB97M-V_levels_eV": {"highest filled": -11.387, "lowest empty": 0.267}, "ωB97M-V_dipole_D": 15.57, "ωB97M-V_SMD_solvation_energy_kJ_per_mol": -917.4, "CCSD_T1_diagnostic": 0.01, "B3LYP-D4_zero_point_energy_kJ_per_mol": 462.2, "symmetry_number": 4, "searched": {"relaxations by the learned potential": 660, "constitutions ranked by DFT": 25, "forms that DFT began to relax": 6}, "its_clusters_with_outer_waters": [{"hydrogen_bonds_given_to_the_outer_waters": 10, "hydrogen_bonds_taken_from_them": 3, "ωB97M-V_charge_on_them_e": 0.77, "B3LYP-D4_bonds_to_the_centre_Å": {"O of H₃SiO₄": [1.8], "H₂O": [1.906, 1.914, 1.918, 1.979, 2.003]}, "ωB97M-V_chemical_potential_less_that_with_no_outer_waters_kJ_per_mol": -54.4}]}, {"species": "H₃SiO₄⁻", "spin": "singlet", "the_ligands'_movable_protons_are_on": {"O": 3}, "most_positive_proton": {"on": "O", "ωB97M-V_charge_e": 0.409, "B3LYP-D4_bond_length_Å": 0.968}, "ωB97M-V_most_negative_donor's_charge_e": -1.24, "ωB97M-V_levels_eV": {"highest filled": -9.673, "lowest empty": 0.75}, "ωB97M-V_dipole_D": 2.56, "ωB97M-V_SMD_solvation_energy_kJ_per_mol": -328.1, "CCSD_T1_diagnostic": 0.0133, "B3LYP-D4_zero_point_energy_kJ_per_mol": 118.1, "symmetry_number": 3, "searched": {"relaxations by the learned potential": 176, "constitutions ranked by DFT": 1, "forms that DFT began to relax": 5}, "its_clusters_with_outer_waters": [{"hydrogen_bonds_given_to_the_outer_waters": 3, "hydrogen_bonds_taken_from_them": 6, "ωB97M-V_charge_on_them_e": -0.26, "ωB97M-V_chemical_potential_less_that_with_no_outer_waters_kJ_per_mol": -28.3}, {"hydrogen_bonds_given_to_the_outer_waters": 3, "hydrogen_bonds_taken_from_them": 6, "ωB97M-V_charge_on_them_e": -0.26, "ωB97M-V_chemical_potential_less_that_with_no_outer_waters_kJ_per_mol": -24.0}, {"hydrogen_bonds_given_to_the_outer_waters": 3, "hydrogen_bonds_taken_from_them": 6, "ωB97M-V_charge_on_them_e": -0.25, "ωB97M-V_chemical_potential_less_that_with_no_outer_waters_kJ_per_mol": -29.5}]}, {"species": "[Al(H₃SiO₄)₂(H₂O)₄]⁺", "spin": "singlet", "coordination_number": 6, "shape": "octahedral", "opposite_each_other": ["H₂O and H₂O", "H₂O and H₂O", "O of H₃SiO₄ and O of H₃SiO₄"], "bonds_to_the_centre": [{"donor": "O of H₃SiO₄", "B3LYP-D4_lengths_Å": [1.8, 1.8], "ωB97M-V_bond_orders": [0.51, 0.51]}, {"donor": "H₂O", "B3LYP-D4_lengths_Å": [1.976, 1.978, 1.982, 1.986], "ωB97M-V_bond_orders": [0.34, 0.34, 0.33, 0.33]}], "ωB97M-V_charges_e": {"Al": 1.47, "H₃SiO₄, on average": -0.56, "H₂O, on average": 0.16}, "the_ligands'_movable_protons_are_on": {"O": 6}, "most_positive_proton": {"on": "O", "ωB97M-V_charge_e": 0.442, "B3LYP-D4_bond_length_Å": 0.971}, "ωB97M-V_levels_eV": {"highest filled": -11.207, "lowest empty": 0.349}, "ωB97M-V_dipole_D": 3.22, "ωB97M-V_SMD_solvation_energy_kJ_per_mol": -325.3, "CCSD_T1_diagnostic": 0.0108, "B3LYP-D4_zero_point_energy_kJ_per_mol": 521.7, "symmetry_number": 8, "searched": {"relaxations by the learned potential": 924, "constitutions ranked by DFT": 48, "forms that DFT began to relax": 10}, "other_forms": [{"form": "[Al(H₃SiO₄)₂(H₂O)₃]⁺", "spin": "singlet", "shape": "trigonal bipyramidal", "donors": {"O of H₃SiO₄": 2, "H₂O": 3}, "the_ligands'_movable_protons_are_on": {"O": 6}, "free_energy_above_it_with_no_outer_waters_kJ_per_mol": {"ωB97M-V": 8.3, "PBE0-D3(BJ)": 3.4, "r²SCAN-D4": 9.2, "LC-ωPBE-D3(BJ)": 4.5}}], "B3LYP-D4_harmonic_wavenumbers_cm⁻¹": "29 46 56 65 118 132 141 146 167 185 199 207 219 220 227 230 230 237 246 252 270 279 286 294 296 312 321 326 338 341 355 365 374 398 400 406 410 428 453 498 552 570 582 594 634 762 772 783 788 798 801 809 823 840 859 863 879 888 903 926 929 1050 1062 1586 1588 1589 1595 3440 3444 3475 3518 3793 3795 3795 3796 3803 3805 3805 3809 3809 3813", "B3LYP-D4_atoms_Å": "Al 0.000 0.000 0.000; O 0.369 0.649 1.638; Si 0.640 2.105 2.223; O -0.593 3.152 1.870; O 1.946 2.675 1.379; O 0.842 2.171 3.844; O -0.376 -0.643 -1.639; Si -0.722 -2.081 -2.221; O 0.570 -3.043 -1.829; O -1.052 -2.157 -3.821; O -2.086 -2.590 -1.438; O -1.272 1.492 -0.318; O -1.505 -1.038 0.767; O 1.492 1.045 -0.766; O 1.260 -1.491 0.315; H 1.200 -2.248 -0.315; H -1.910 -1.725 0.190; H -0.334 -2.023 -4.459; H -1.246 2.253 0.303; H 2.209 3.604 1.457; H 1.843 1.769 -0.195; H -2.447 -3.478 -1.582; H -1.328 3.245 2.495; H 1.428 1.531 4.275; H -1.357 1.847 -1.218; H 0.554 -3.997 -2.000; H 1.396 1.394 -1.666; H -1.404 -1.416 1.655; H 1.335 -1.854 1.212", "its_clusters_with_outer_waters": [{"hydrogen_bonds_given_to_the_outer_waters": 9, "hydrogen_bonds_taken_from_them": 5, "ωB97M-V_charge_on_them_e": 0.44, "B3LYP-D4_bonds_to_the_centre_Å": {"O of H₃SiO₄": [1.797, 1.82], "H₂O": [1.954, 1.96, 1.985, 1.998]}, "ωB97M-V_chemical_potential_less_that_with_no_outer_waters_kJ_per_mol": -20.1}], "the_first_cluster's_B3LYP-D4_atoms_Å": "Al 0.000 0.000 0.000; O 0.159 0.805 1.624; Si 0.365 2.332 2.074; O -0.868 3.268 1.475; O 1.759 2.843 1.392; O 0.315 2.481 3.706; O -0.101 -0.844 -1.583; Si -0.805 -2.181 -2.085; O -0.147 -3.452 -1.270; O -0.623 -2.448 -3.693; O -2.418 -2.074 -1.696; O -0.600 1.645 -0.867; O -1.833 -0.479 0.502; O 1.879 0.580 -0.354; O 0.688 -1.683 0.795; H 0.469 -2.511 0.317; H -2.365 -0.948 -0.175; H -0.786 -1.664 -4.290; H -0.918 2.399 -0.336; H 1.962 3.814 1.273; H 2.093 1.427 0.100; H -2.944 -2.919 -1.607; H -1.766 2.879 1.606; H 0.867 1.853 4.250; H -1.111 1.612 -1.729; H -0.519 -4.355 -1.419; H 2.138 0.685 -1.284; H -2.375 0.234 0.935; H 0.528 -1.814 1.758; O 0.196 -1.139 3.446; H 0.055 -0.337 2.873; H -0.682 -1.385 3.775; O -1.927 1.510 -3.151; H -2.200 2.379 -3.484; H -2.771 1.023 -2.932; O -4.031 -0.033 -2.551; H -4.534 0.265 -1.778; H -3.502 -0.804 -2.233; O 1.648 0.586 5.068; H 1.161 -0.163 4.651; H 1.415 0.554 6.009; O -1.395 -5.764 -2.010; H -1.138 -6.673 -1.795; H -1.270 -5.655 -2.989; O -1.021 -5.027 -4.591; H -1.824 -5.064 -5.133; H -0.899 -4.072 -4.375; O -1.064 -0.236 -5.135; H -1.320 0.447 -4.470; H -0.246 0.095 -5.536; O -0.507 5.915 0.811; H -0.739 4.978 1.009; H -0.805 6.064 -0.099; O 2.179 5.457 1.075; H 2.660 5.667 0.259; H 1.244 5.739 0.908; O -3.724 -4.398 -1.494; H -4.058 -4.562 -0.598; H -2.972 -5.027 -1.609; O -2.235 1.362 4.414; H -2.039 0.449 4.676; H -1.354 1.780 4.297; O -3.022 1.570 1.811; H -2.886 1.425 2.784; H -3.962 1.779 1.699"}], "run_times": ["a search by a learned potential (OrbMol-v2, with a cheap continuum), with single points by B3LYP-D4 in C-PCM water in PySCF, 2 runs (24 to 29 atoms): 175 to 704 s each on 16 vCPUs (AMD EPYC, Intel Xeon).", "relaxation of the likeliest forms by B3LYP-D4 in C-PCM water, in PySCF (24 atoms): 451 s on 8 vCPUs (AMD EPYC).", "a search by a learned potential (OrbMol-v2, with a cheap continuum), with single points and forces by B3LYP-D4 in C-PCM water in PySCF, 4 runs (24 to 29 atoms): 281 to 740 s each on 16 vCPUs (AMD EPYC, Intel Xeon).", "a search by a learned potential (OrbMol-v2, with a cheap continuum), with single points by B3LYP-D4 in C-PCM water in PySCF, 2 runs (3 to 8 atoms): 18 to 67 s each on 8 vCPUs (AMD EPYC).", "relaxation of the likeliest forms by B3LYP-D4 in C-PCM water, in PySCF, 2 runs (3 to 8 atoms): 17 to 177 s each on 4 vCPUs (AMD EPYC).", "vibrations by B3LYP-D4 in C-PCM water, in PySCF, 2 runs (3 to 8 atoms): 5 to 91 s each on 4 vCPUs (AMD EPYC).", "def2-TZVPD single points in PySCF, in four functionals in SMD water, and in ωB97M-V also in C-PCM and a vacuum, 7 runs (3 to 24 atoms): 11 to 802 s each on 4 vCPUs (AMD EPYC).", "vibrations by B3LYP-D4 in C-PCM water, in PySCF, 2 runs (24 to 26 atoms): 796 to 1,010 s each on 16 vCPUs (Intel Xeon).", "a search of outer waters by a learned potential (OrbMol-v2, with a cheap continuum), 5 runs (44 to 65 atoms): 609 to 1,373 s each on 32 vCPUs (AMD EPYC).", "relaxation with outer waters by B3LYP-D4 in C-PCM water, in PySCF, 4 runs (44 to 60 atoms): 348 to 957 s each on 16 vCPUs (AMD EPYC, Intel Xeon).", "vibrations with outer waters by B3LYP-D4 in C-PCM water, in PySCF, 10 runs (44 to 65 atoms): 1,371 to 4,074 s each on 32 vCPUs (AMD EPYC, Intel Xeon).", "def2-TZVPD single points in PySCF, in three functionals in SMD water, 2 runs (60 to 65 atoms): 875 to 1,162 s each on 32 vCPUs (AMD EPYC).", "def2-TZVPD single points in PySCF, in three functionals in SMD water, 3 runs (44 atoms): 546 to 598 s each on 16 vCPUs (AMD EPYC, Intel Xeon).", "relaxation of the likeliest forms by B3LYP-D4 in C-PCM water, in PySCF, 2 runs (26 to 29 atoms): 146 to 1,258 s each on 16 vCPUs (Intel Xeon).", "def2-TZVPD single points in PySCF, in four functionals in SMD water, and in ωB97M-V also in C-PCM and a vacuum, 5 runs (26 to 29 atoms): 728 to 1,020 s each on 8 vCPUs (AMD EPYC, Intel Xeon).", "vibrations by B3LYP-D4 in C-PCM water, in PySCF (29 atoms): 901 s on 32 vCPUs (AMD EPYC).", "relaxation with outer waters by B3LYP-D4 in C-PCM water, in PySCF (65 atoms): 961 s on 32 vCPUs (AMD EPYC)."]}